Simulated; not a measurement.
{"formula": "Ba4PdTaO8", "space_group": "Cmmm", "property": "band gap", "method": {"name": "HSE06, without phonons or spin–orbit coupling", "program": "dft", "known_error": "In our one test on a magnet of a 4d or 5d metal HSE06's gap was about 2 eV wider than the measured one, and in 44 magnetic insulators of 3d metals it missed by 0.7 eV on average."}, "notes": ["Whether the gap is direct is judged in the zone of the magnetic cell, which is twice as large as the crystal's primitive cell and folds its bands.", "Spin–orbit coupling, which is left out, may change this gap.", "The remaining notes are on the crystal's structure and ground state.", "r²SCAN can choose the wrong magnetic order, or give one to a crystal that really has none."], "values": {"band_gap_eV": 2.36, "gap_type": "indirect", "least_direct_gap_eV": 2.56, "band_gap_with_spin_orbit_eV": null, "sizes_of_the_largest_moments_within_atomic_spheres_μB": {"Pd": 0.64}}, "structure": {"cell": {"a": 5.856, "b": 13.178, "c": 5.847}, "sites": [["Ba", "4i", 0, 0.3546, 0], ["Ba", "4j", 0, 0.1434, 0.5], ["Pd", "2a", 0, 0, 0], ["Ta", "2c", 0.5, 0, 0.5], ["O", "4i", 0, 0.1561, 0], ["O", "4j", 0, 0.3468, 0.5], ["O", "8o", 0.2615, 0, 0.2614]], "relaxed_in": "r²SCAN", "starting_structure": "a calculated one, made by putting other elements into a structure from the Materials Project or the Crystallography Open Database and relaxing it with the learned potential PET-OMat"}, "ground_state": {"method": "r²SCAN", "program": "dft", "energy_above_hull_meV_per_atom": 11, "band_gap_eV": 0.94, "band_gap_with_spin_orbit_eV": 0.93, "magnetic_order": "antiferromagnetic"}, "notes_on_the_results": {"notes": ["HSE06 with spin–orbit coupling isn't set up here for magnets. The change that the coupling makes in r²SCAN would leave a gap of 2.35 eV, but what it does to this partly filled shell there needn't hold in HSE06."]}, "run_times": {"this_property": ["HSE06 single point with band energies (28 atoms, 18 k-points, bands at 13 k-points, spin-polarised): 2.2 min on 16 vCPUs (AMD EPYC)."]}}